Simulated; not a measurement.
{"formula": "Zr3Pd2PtIn3", "space_group": "P-62m", "property": "relaxed structure and formation energy", "method": {"name": "r²SCAN", "program": "dft", "known_error": "On alloys and other crystals with few anions or none in our tests, it missed measured formation enthalpies by 0.05 eV per atom and volumes by 1.5% on average. Its competing phases and elements may have used any of our builds. Put on one zero, their energies agreed within 0.13 meV per atom in nine of ten, but about one magnetic run in fifty ended in another state."}, "notes": ["A learned potential took the relaxation's first steps, and DFT finished it. No distortion of lower symmetry was looked for, except any that an order of spins or orbitals brings, so the crystal may be unstable against one.", "The values with spin–orbit coupling rest on a further run, with no atom moved. All the others leave it out.", "The hull is built from a list of measured and predicted phases of these elements, in the same method. Most of those were relaxed by a learned potential and then loosely by DFT, which in a few left the potential's cell as it was.", "In our tests the cohesive energies of 22 transition metals missed by 0.4 eV per atom on average, and a compound carries its elements' errors in proportion.", "The states at the Fermi level are averaged over about 0.1 eV.", "Our list of phases has no other structure of this formula, so none was compared."], "values": {"formation_energy_eV_per_atom": -0.733, "energy_above_hull_meV_per_atom": 40, "cohesive_energy_eV_per_atom": 4.97, "band_gap_eV": 0.0, "states_at_fermi_level_per_eV_per_atom": 0.32, "unenhanced_sommerfeld_coefficient_mJ_per_K2_per_mol_of_atoms": 0.76, "density_g_per_cm3": 9.68, "volume_Å3_per_atom": 19.56, "magnetic_order": "none", "formation_energy_with_spin_orbit_eV_per_atom": -0.731, "band_gap_with_spin_orbit_eV": 0.0, "states_at_fermi_level_with_spin_orbit_per_eV_per_atom": 0.33, "dimensions_of_bonding": 3, "is_polar": false, "nearest_neighbours_Å": {"Pt–In": 2.72, "Pd–In": 2.75, "Zr–Pd": 2.93}, "neighbours": {"Zr": "4 Pd at 2.93 Å, 1 Pt at 2.94 Å, 6 In (2 at 3.10 and 4 at 3.18 Å) and 2 Zr at 3.65 Å", "Pd": "3 In at 2.75 Å and 6 Zr at 2.93 Å", "Pt": "6 In at 2.72 Å and 3 Zr at 2.94 Å", "In": "2 Pt at 2.72 Å, 2 Pd at 2.75 Å and 6 Zr (2 at 3.10 and 4 at 3.18 Å)"}, "shortest_distances_of_other_pairs_Å": {"In–In": 3.51, "Pd–Pd": 3.65, "Pt–Pt": 3.65}, "lowest_mixture_of_other_formulas": [{"formula": "ZrPdIn", "space_group": "P-62c", "share_of_atoms": 0.5, "formation_energy_eV_per_atom": -0.683, "structure_is_from": "our own calculations"}, {"formula": "Zr3PdPt2In3", "space_group": "P-62m", "share_of_atoms": 0.5, "formation_energy_eV_per_atom": -0.863, "structure_is_from": "OQMD"}], "energy_above_that_mixture_meV_per_atom": 40}, "structure": {"cell": {"a": 7.465, "c": 3.648}, "sites": [["Zr", "3f", 0.3937, 0, 0], ["Pd", "2d", "1/3", "2/3", 0.5], ["Pt", "1a", 0, 0, 0], ["In", "3g", 0.7288, 0, 0.5]], "relaxed_in": "r²SCAN", "before_relaxation": {"source": "a calculated one from the Open Quantum Materials Database", "space_group": "P-62m", "cell": {"a": 7.542, "c": 3.63}, "sites": [["Zr", "3f", 0.3914, 0, 0], ["Pd", "2d", "1/3", "2/3", 0.5], ["Pt", "1a", 0, 0, 0], ["In", "3g", 0.7266, 0, 0.5]]}}, "notes_on_the_results": {"notes": ["The formation energy is relative to ω-Zr (lower in r²SCAN than its usual form), fcc Pd (ferromagnetic in r²SCAN, unlike the real metal; the moments lower that metal by about 10 meV per Pd atom), fcc Pt and tetragonal In.", "No lower state came from starting with parallel or opposed spins."]}, "run_times": {"relaxation_and_ground_state": ["The learned potential PET-MAD, first guess at the structure, which DFT may not use (9 atoms): 13 s on 4 vCPUs (AMD EPYC).", "r²SCAN single point, 9 runs: from 10 s (9 atoms, 250 k-points, spin-polarised, light settings) to 47 s (18 atoms, 5×5×5 k-mesh, spin-polarised, light settings) on 4 vCPUs (AMD EPYC), summing to 3.4 min.", "r²SCAN single point, 3 runs (18 atoms, 180 k-points, spin-polarised, light settings): 26 to 30 s each on 16 vCPUs (AMD EPYC), summing to 84 s.", "r²SCAN relaxation (9 atoms, 275 k-points, 6 steps): 35 s on 4 vCPUs (AMD EPYC).", "r²SCAN single point with band energies (9 atoms, 297 k-points, bands at 132 k-points): 13 s on 16 vCPUs (AMD EPYC).", "r²SCAN single point with density of states (9 atoms, 128 k-points, 1,024-point k-mesh for the density of states): 23 s on 4 vCPUs (AMD EPYC).", "r²SCAN+SOC single point with density of states (9 atoms, 128 k-points, 1,024-point k-mesh for the density of states): 26 s on 16 vCPUs (AMD EPYC).", "Together these used 51 vCPU-minutes."]}}